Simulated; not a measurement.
{"formula": "CeAgTeS", "space_group": "R-3m", "property": "magnetic ground state among collinear orders", "method": {"name": "r²SCAN+rVV10", "program": "dft", "known_error": "On compounds of Ce, Yb and the actinides in our tests, it told rightly whether a magnet has a net moment or is an antiferromagnet in 29 of 41, and gave moments to 30 of 43 that have no magnetic order. Its competing phases and elements may have used any of our builds. Put on one zero, their energies agreed within 0.13 meV per atom in nine of ten, but about one magnetic run in fifty ended in another state."}, "notes": ["The moments are spins alone, and a site's is that within a sphere whose radius is about 0.4 of its atom's shortest bond.", "The values with spin–orbit coupling rest on a further run, with no atom moved and the spins started along c. All the others leave it out. A small change in Ce's spin doesn't show that the coupling matters little.", "r²SCAN leaves the 4f electron of trivalent Ce at the Fermi level, which can make an insulator a metal. A partly filled 4f shell has several states in r²SCAN, and a calculation can end in one that is up to 0.1 eV per atom above the lowest.", "Beside the open 4f shell of trivalent Ce, Eu or Yb, the gap in r²SCAN+rVV10 usually opens at the 4f levels, and was 4 to 8 times too narrow in our tests on five oxides.", "The moment on Ce is the spin alone, without the orbital moment, which opposes the spin and is usually larger."], "caution": "Some of these results are doubtful; see the notes after them.", "structure": {"cell": {"a": 4.637, "c": 34.964}, "sites": [["Ag", "6c", 0, 0, 0.1922], ["Ce", "6c", 0, 0, 0.3856], ["Te", "6c", 0, 0, 0.1107], ["S", "6c", 0, 0, 0.3033]], "relaxed_in": "r²SCAN+rVV10", "starting_structure": "a calculated one from the Alexandria database"}, "values": {"magnetic_order": "ferromagnetic", "kind_of_order_is_decided_in_this_method": false, "net_moment_μB_per_formula_unit": 1.0, "magnetisation_T": 0.11, "site_moments_μB": {"Ce": 0.99}, "with_spin_orbit": {"sizes_of_spin_moments_μB": {"Ce": 0.98}, "net_spin_moment_μB_per_formula_unit": 0.99}, "without_it_on_the_same_k_points": {"sizes_of_spin_moments_μB": {"Ce": 0.99}, "net_spin_moment_μB_per_formula_unit": 1.0}}, "ground_state": {"method": "r²SCAN+rVV10", "program": "dft", "energy_above_hull_meV_per_atom": 12}, "notes_on_the_results": {"notes": ["By their coarse meshes of k-points, the list's energies can be several meV off.", "The magnetic order is undecided, since the lowest states are too close to rank with confidence. One of them has opposed spins and no net moment, and the values are for another.", "No state is clearly lower than this one, of those found from 12 collinear starts. The list's distances and energies, per Ce, are from rougher runs with fewer k-points, on the structure relaxed from parallel spins. With the full k-points, and relaxed only where that promised a gain, the best other state lies 0.1 meV per Ce lower. That is so slight that parallel spins are shown by convention. In the rougher runs, an opposed order at +0.2 meV per Ce has a gap in r²SCAN+rVV10 that is 0.25 eV wider than parallel spins'. The list leaves out further states, from +0.5 up. In the list, the state at +266 is a metal."]}}